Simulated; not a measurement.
{"formula": "ScZr", "space_group": "Cmcm", "property": "orbital make-up of the electronic states", "method": {"name": "r²SCAN, with Löwdin's projections of the states", "program": "our DFT code", "known_error": "In our tests on 61 crystals, our DFT code and VASP agreed within 0.05 eV on a centre and 1 point on a share nine times in ten, but another choice of orbitals often changes a share by 10 to 60% of itself, and typically moves a centre by 0.1 eV, or by 0.3 for an early metal's d and 0.7 for a metal's p."}, "notes": ["Our DFT code projects the states on free atoms' orbitals, made orthogonal by Löwdin's method, and our own script averages over energy, so counts and shares are approximate.", "A shell's centre is the mean energy of the middle 80% of its filled states, over all its element's atoms, and its marks are the means around their 10% and 90% points. Its count includes its share of the bonds, so a formally empty shell has one too.", "Energies are from the Fermi level, and states are counted down to −17 eV. A shell may have gaps between its marks, so its centre is a mean and needn't be a level. Weight in a distant band can pull a mark far out, and the centre too.", "Densities of states are of both spins, and are converged to about 5%, except beside narrow peaks and in dips. Those at the Fermi level are averaged over about 0.1 eV, so beside a steep edge they take in its tail.", "The rest of the states lies in shells that aren't named, such as most elements' outer s, or in no orbital, as between the atoms. Most metals' empty p shells aren't projected on, so their neighbours' counts and shares take in part of that weight.", "The d shell of Sc is wide enough to take in part of the neighbours' states, so its weight in the filled states and at the Fermi level can be too high."], "structure": {"cell": {"a": 3.194, "b": 11.817, "c": 5.049}, "sites": [["Sc", "4c", 0, 0.1786, 0.25], ["Zr", "4c", 0, 0.4466, 0.25]], "relaxed_in": "r²SCAN", "starting_structure": "a calculated one from the Alexandria database"}, "values": {"filled_shells": {"Sc 3d": {"electrons_per_atom": 1.7, "centre_eV": -0.99, "lower_mark_eV": -2.1, "upper_mark_eV": -0.2}, "Zr 4d": {"electrons_per_atom": 3.3, "centre_eV": -1.19, "lower_mark_eV": -2.3, "upper_mark_eV": -0.3}}, "states_at_the_fermi_level_per_eV_per_atom": 0.91, "mean_states_per_eV_per_atom_in_ranges_from_the_fermi_level": {"−1.5 to 0 eV": 1.35, "−0.3 to 0 eV": 1.08, "0 to 0.3 eV": 0.76, "0 to 1.5 eV": 1.19}, "shares_at_the_fermi_level_percent": {"Sc 3d": 46, "Zr 4d": 41, "the rest": 13}, "states_at_the_fermi_level_per_eV_per_atom_of_its_element": {"Sc 3d": 0.84, "Zr 4d": 0.75}}, "ground_state": {"method": "r²SCAN", "program": "our DFT code", "energy_above_hull_meV_per_atom": 9, "magnetic_order": "none"}, "notes_on_the_results": {"notes": ["Within 1.5 eV of the Fermi level the density of states, per eV and atom and averaged over about 0.1 eV, is highest (2.03) at the upper end of that range. Within 1.5 eV of the Fermi level it is lowest (0.70) at +0.25 eV."]}, "run_times": {"this_property": ["Our DFT code, r²SCAN single point with density of states (4 atoms, 1,008 k-points, 5,733-point k-mesh for the density of states): 15 s on 16 vCPUs (Intel Xeon)."]}}